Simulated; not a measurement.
{"formula": "RhTi3S6", "space_group": "R-3", "property": "Bader charges", "method": {"name": "r²SCAN, with Bader's analysis of the density", "program": "our DFT code", "known_error": "In our tests on over 100 crystals, our DFT code's and VASP's mean charges of an element differed by 0.01 e in the median, and by about 0.3 e at most, in perchlorates, where our DFT code's match a calculation with all the electrons."}, "notes": ["A Bader charge is not an oxidation state: in a salt it's usually smaller, and in an alloy it also counts how the atoms share the space.", "Our own script averages the atoms' charges, and gives any maximum of the density on a bond between two like atoms of a non-metal or metalloid to those atoms.", "Electrons between the atoms, as in an electride, count as an atom's unless the density has a maximum there."], "values": {"mean_charges_e": {"Rh": 0.5, "Ti": 1.74, "S": -0.96}, "mean_basin_volumes_Å3": {"Rh": 14.3, "Ti": 8.9, "S": 21.9}}, "structure": {"cell": {"a": 5.896, "c": 17.199}, "sites": [["Rh", "3a", 0, 0, 0], ["Ti", "3b", 0, 0, 0.5], ["Ti", "6c", 0, 0, 0.171], ["S", "18f", -0.0012, 0.3364, 0.2504]], "relaxed_in": "r²SCAN", "starting_structure": "a calculated one from the Alexandria database"}, "ground_state": {"method": "r²SCAN", "program": "our DFT code", "energy_above_hull_meV_per_atom": 0, "magnetic_order": "none"}, "run_times": {"this_property": ["Our DFT code, r²SCAN single point with Bader charges (10 atoms, 648 k-points): 10 s on 16 vCPUs (AMD EPYC)."]}}